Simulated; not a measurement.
{"formula": "FeNi3", "space_group": "Pm-3m", "property": "the elastic constants, and the bulk, shear and Young's moduli, in HSE06", "method": {"name": "small strains in HSE06, starting from the crystal as relaxed in HSE06", "program": "dft", "run_in": "HSE06", "in_general": "The crystal is relaxed in HSE06, with D3 dispersion if its ground state is in HSE06+D3 or has layers, chains or molecules, and strained slightly along each independent direction, in its magnetic order. Each cell's atoms are relaxed on a coarse k-mesh, and r²SCAN's change of stress on a fine one corrects for that, except in magnetic, correlated or nearly gapless insulators. The moduli are Hill's means at 0 K. The DFT code relaxes the crystal and each strained cell's atoms, and gives the stresses. Our own scripts combine them and fit the constants."}, "caution": "Some of these results are doubtful; see the notes after them.", "structure": {"cell": {"a": 3.557}, "sites": [["Fe", "1a", 0, 0, 0], ["Ni", "3c", 0, 0.5, 0.5]], "relaxed_in": "HSE06", "starting_structure": "a measured one from the Crystallography Open Database"}, "values": {"bulk_modulus_in_HSE06_in_GPa": 180, "shear_modulus_in_HSE06_in_GPa": 98, "Young's_modulus_in_HSE06_in_GPa": 248}, "notes_on_the_results": {"notes": ["The DFT code strained the relaxed crystal in HSE06. Its largest moment is 3.56 μB. Its stresses are corrected for a coarse k-mesh by runs of r²SCAN. r²SCAN has next to no gap there, so that correction is rough. HSE06 is poor for d metals. In a magnetic alloy or element, HSE06 has several states of the d orbitals, and one of lower symmetry may lie below this one. In our tests in HSE06 one did in four of eight such metals, by 0.04 to 0.21 eV per atom.", "Elastic constants in GPa (atoms relaxed under strains of about 2%): C₁₁ = 254, C₁₂ = 143, C₄₄ = 143.", "A polycrystal, by Hill's mean: bulk modulus 180 GPa, shear modulus 97.7 GPa, Young's modulus 248 GPa, Poisson's ratio 0.27.", "With 686 k-points on the coarse mesh in place of 500, the bulk and shear moduli are 181 and 103 GPa, and single strains' stiffnesses move by up to 9%.", "Held at the hybrid's lattice and not its own, and with its atoms relaxed, r²SCAN gives a bulk modulus of 176 GPa and a shear modulus of 94.0 GPa."], "on_the_method": {"caveats": ["The DFT code strained the relaxed crystal in HSE06. Its largest moment is 3.56 μB. Its stresses are corrected for a coarse k-mesh by runs of r²SCAN.", "With 686 k-points on the coarse mesh in place of 500, the bulk and shear moduli are 181 and 103 GPa, and single strains' stiffnesses move by up to 9%.", "r²SCAN has next to no gap there, so that correction is rough. HSE06 is poor for d metals. In a magnetic alloy or element, HSE06 has several states of the d orbitals, and one of lower symmetry may lie below this one. In our tests in HSE06 one did in four of eight such metals, by 0.04 to 0.21 eV per atom."]}}, "run_times": {"this_calculation": ["r²SCAN relaxation in a fixed cell for the elastic constants, 3 runs (4 atoms, 21×21×21 k-mesh, spin-polarised, 1 step): 39 s to 1.7 min each on 16 vCPUs, summing to 3.8 min.", "HSE06 relaxation in a fixed cell for the elastic constants, 3 runs (4 atoms, 500 k-points, spin-polarised, 1 step): 38 s to 1.7 min each on 16 vCPUs, summing to 3.9 min.", "r²SCAN single point for the elastic constants, 6 runs (4 atoms, spin-polarised): from 12 s (500 k-points) to 38 s (21×21×21 k-mesh) on 4 vCPUs, summing to 2.2 min.", "r²SCAN single point for the elastic constants, 2 runs (4 atoms, 21×21×21 k-mesh, spin-polarised): 47 to 65 s each on 16 vCPUs (AMD EPYC).", "HSE06 single point for the elastic constants, 2 runs (4 atoms, 686 k-points, spin-polarised): 2.1 to 3.4 min each on 16 vCPUs.", "Together these used 4.1 vCPU-hours."]}}